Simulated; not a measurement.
{"formula": "K3Ga2(PO4)3", "space_group": "Pna2_1", "property": "relaxed structure and formation energy", "method": {"name": "r²SCAN", "program": "dft", "known_error": "On oxides and halides in our tests, it missed measured formation enthalpies by 0.07 eV per atom and volumes by 1% on average. Its competing phases and elements may have used any of our builds. Put on one zero, their energies agreed within 0.13 meV per atom in nine of ten, but about one magnetic run in fifty ended in another state."}, "notes": ["A learned potential took the relaxation's first steps, and DFT finished it. No distortion of lower symmetry was looked for, except any that an order of spins or orbitals brings, so the crystal may be unstable against one.", "The hull is built from a list of measured and predicted phases of these elements, in the same method. Most of those were relaxed by a learned potential and then loosely by DFT, which in a few left the potential's cell as it was.", "A label such as K1 counts that element's sites, in the structure's order.", "The formation energy is relative to bcc K, α-Ga, black P (measured enthalpies usually start from red P or else from white P, which lies higher) and O₂ molecules.", "Our list of phases has no other structure of this formula, so none was compared.", "The gap in r²SCAN is typically 20 to 30% too narrow, by our tests."], "values": {"formation_energy_eV_per_atom": -2.4, "energy_above_hull_meV_per_atom": 0, "cohesive_energy_eV_per_atom": 5.02, "band_gap_eV": 4.6, "gap_is_direct": true, "least_direct_gap_eV": 4.6, "density_g_per_cm3": 2.88, "volume_Å3_per_atom": 15.61, "magnetic_order": "none", "dimensions_of_bonding": 3, "is_polar": true, "nearest_neighbours_Å": {"P–O": 1.49, "Ga–O": 1.81, "K–O": 2.65}, "neighbours": {"K1": "8 O (7 at 2.67 to 2.97 and 1 at 3.40 Å) [1 more O at 3.67 Å]", "K2": "8 O at 2.66 to 3.18 Å [1 more O at 3.56 Å]", "K3": "5 O (4 at 2.65 to 2.74 and 1 at 3.21 Å) [3 more O at 3.63 to 3.70 Å]", "Ga1 and Ga2": "4 O at 1.81 to 1.84 Å [GaO₄ tetrahedron, angles 101 to 120°]", "P1, P2 and P3": "4 O at 1.49 to 1.60 Å", "O1, O2 and O8": "1 P at 1.56 Å, 1 Ga at 1.82 to 1.84 Å (P–O–Ga 129 to 140°) and 1 K at 2.92 to 3.21 Å", "O3": "1 P at 1.56 Å, 1 Ga at 1.82 Å (P–O–Ga 128°) and 1 K at 3.40 Å", "O4, O10 and O11": "1 P at 1.50 to 1.51 Å and 3 K at 2.65 to 2.97 Å", "O5, O7 and O9": "1 P at 1.56 to 1.60 Å, 1 Ga at 1.81 to 1.83 Å (P–O–Ga 121 to 132°) and 1 K at 2.74 to 2.82 Å", "O6": "1 P at 1.49 Å and 3 K (1 at 2.67, 1 at 2.72 and 1 at 3.08 Å)", "O12": "1 P at 1.55 Å, 1 Ga at 1.83 Å (P–O–Ga 139°) and 2 K at 2.82 and 3.18 Å"}, "shortest_distances_of_other_pairs_Å": {"K–P": 3.34, "K–Ga": 3.7, "K–K": 3.72}, "lowest_mixture_of_other_formulas": [{"formula": "K3Ga(PO4)2", "space_group": "C2/c", "share_of_atoms": 0.525, "formation_energy_eV_per_atom": -2.405, "structure_is_by_analogy": true}, {"formula": "KGaP2O7", "space_group": "P2_1/c", "share_of_atoms": 0.412, "formation_energy_eV_per_atom": -2.412, "structure_is_from": "the Materials Project"}, {"formula": "Ga2O3", "space_group": "C2/m", "share_of_atoms": 0.062, "formation_energy_eV_per_atom": -2.087, "structure_is_from": "the Materials Project"}], "energy_above_that_mixture_meV_per_atom": -13}, "measured": ["Measured at 293 K: a = 8.671 Å, b = 17.011 Å and c = 8.389 Å (Beaurain et al., Acta Crystallographica C, 2007; COD 2016395). The relaxed volume is 0.9% larger. In the measured cell, the relaxed fractional coordinates put every atom within 0.05 Å of its measured place.", "Measured: volume 15.47 Å³/atom (293 K, diffraction)."], "structure": {"cell": {"a": 8.697, "b": 17.047, "c": 8.424}, "sites": [["K", "4a", 0.0084, 0.098, 0], ["K", "4a", 0.0478, 0.8527, 0.0281], ["K", "4a", 0.1804, 0.4902, 0.726], ["Ga", "4a", 0.1319, 0.3321, 0.1839], ["Ga", "4a", 0.1535, 0.6595, 0.197], ["P", "4a", 0.1517, 0.2853, 0.837], ["P", "4a", 0.2043, 0.6867, 0.8282], ["P", "4a", 0.2379, 0.9974, 0.7565], ["O", "4a", 0.0312, 0.29, 0.701], ["O", "4a", 0.0355, 0.6576, 0.8133], ["O", "4a", 0.0602, 0.2955, 0.9944], ["O", "4a", 0.0933, 0.0353, 0.6937], ["O", "4a", 0.1209, 0.556, 0.2319], ["O", "4a", 0.1822, 0.1333, 0.2509], ["O", "4a", 0.209, 0.1987, 0.8406], ["O", "4a", 0.2098, 0.7728, 0.7652], ["O", "4a", 0.219, 0.4268, 0.1438], ["O", "4a", 0.2214, 0.8435, 0.3134], ["O", "4a", 0.2318, 0.9715, 0.9276], ["O", "4a", 0.2366, 0.6931, 0.0091]], "relaxed_in": "r²SCAN", "before_relaxation": {"source": "a measured one from the Crystallography Open Database", "space_group": "Pna2_1", "cell": {"a": 8.671, "b": 17.011, "c": 8.389}, "sites": [["K", "4a", 0.0098, 0.0999, 0], ["K", "4a", 0.0473, 0.8534, 0.0279], ["K", "4a", 0.181, 0.4896, 0.7284], ["Ga", "4a", 0.1328, 0.3317, 0.183], ["Ga", "4a", 0.153, 0.6586, 0.1947], ["P", "4a", 0.1519, 0.2848, 0.835], ["P", "4a", 0.202, 0.6869, 0.8264], ["P", "4a", 0.2381, 0.9967, 0.7565], ["O", "4a", 0.0312, 0.2909, 0.7006], ["O", "4a", 0.0339, 0.6596, 0.8127], ["O", "4a", 0.0625, 0.2948, 0.9931], ["O", "4a", 0.0945, 0.0349, 0.6954], ["O", "4a", 0.1208, 0.5557, 0.2314], ["O", "4a", 0.1859, 0.1334, 0.247], ["O", "4a", 0.2085, 0.199, 0.837], ["O", "4a", 0.2096, 0.7734, 0.764], ["O", "4a", 0.2189, 0.4268, 0.144], ["O", "4a", 0.2191, 0.8427, 0.3144], ["O", "4a", 0.2326, 0.9699, 0.9265], ["O", "4a", 0.2353, 0.6912, 0.0064]]}}, "notes_on_the_results": {"notes": ["Through its 4 O, each Ga shares corners with 4 P. Through their 4 O, P1 and P2 each share corners with 3 Ga. Through its 4 O, P3 shares corners with 2 Ga. That count leaves out K.", "The relaxed crystal is itself among the listed phases, one from the Materials Project, and the Materials Project or the COD lists a sample in its space group.", "No moments survive from a start with parallel spins.", "The band gap is direct, at Γ."]}, "run_times": {"relaxation_and_ground_state": ["The learned potential PET-MAD, first guess at the structure, which DFT may not use (80 atoms): 24 s on 4 vCPUs (Intel Xeon).", "r²SCAN single point, 2 runs (80 atoms): 21 s (8 k-points, spin-polarised) and 93 s (36 k-points) on 16 vCPUs.", "r²SCAN relaxation (80 atoms, 8 k-points, 6 steps): 23 s on 16 vCPUs (AMD EPYC).", "r²SCAN single point with band energies, 2 runs (80 atoms, 8 k-points): 41 s (bands at 4 k-points) and 47 s (bands at 28 k-points) on 16 vCPUs.", "Together these used 62 vCPU-minutes."]}}